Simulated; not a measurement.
{"formula": "Ba2InRuO6", "space_group": "P-3m1", "property": "refractive index and optical absorption", "method": {"name": "r²SCAN by independent particles, moved to HSE06's gap, without excitons, local fields, phonons or spin–orbit coupling", "program": "dft", "known_error": "We have no test on magnets, and in our tests on 54 other crystals with direct gaps over 1.2 eV, it missed the refractive index measured below the gap by 3% on average."}, "notes": ["In a magnet one shift for all transitions is crude, and those within an ion's own shell, which colour many such crystals, are missing.", "Spin–orbit coupling, which is left out, may change the gap and this spectrum.", "The onsets share the error of HSE06's gap. In our one test on a magnet of a 4d or 5d metal HSE06's gap was about 2 eV wider than the measured one, and in 44 magnetic insulators of 3d metals it missed by 0.7 eV on average.", "The remaining notes are on the crystal's structure and ground state.", "A real form can lie above another if it is made at high pressure or temperature. DFT can also misrank two forms, as r²SCAN puts rutile above anatase, and hcp Co above bcc.", "r²SCAN can choose the wrong magnetic order, or give one to a crystal that really has none."], "caution": "Some of these results are doubtful; see the notes after them.", "values": {"refractive_index_at_long_wavelengths": 2.24, "electronic_permittivity": 5.01, "refractive_index_at_589_nm": 2.36, "refractive_index_at_589_nm_by_polarisation": {"across c": 2.35, "along c": 2.39}, "birefringence_at_long_wavelengths": 0.036, "birefringence_at_589_nm": 0.049, "abbe_number": null, "onset_of_direct_absorption_at_1_per_μm_eV": 2.85, "onset_above_band_gap_eV": 0.29, "onset_of_direct_absorption_at_10_per_μm_eV": 3.08, "direct_absorption_at_589_nm_per_μm": 0, "efficiency_of_an_ideal_solar_cell_0.5_μm_thick_by_direct_absorption_percent": 6.3}, "structure": {"cell": {"a": 5.862, "c": 14.509}, "sites": [["Ba", "2c", 0, 0, 0.2473], ["Ba", "2d", "1/3", "2/3", 0.0946], ["Ba", "2d", "1/3", "2/3", 0.4019], ["In", "1a", 0, 0, 0], ["In", "2d", "1/3", "2/3", 0.6514], ["Ru", "1b", 0, 0, 0.5], ["Ru", "2d", "1/3", "2/3", 0.8431], ["O", "6i", 0.1561, 0.8439, 0.5778], ["O", "6i", 0.1728, 0.8272, 0.9155], ["O", "6i", 0.513, 0.487, 0.2427]], "relaxed_in": "r²SCAN", "starting_structure": "a measured one from the Crystallography Open Database"}, "ground_state": {"method": "r²SCAN", "program": "dft", "energy_above_hull_meV_per_atom": 29, "magnetic_order": "antiferromagnetic"}, "notes_on_the_results": {"notes": ["Every transition is moved up by 1.30 eV, which makes the least direct gap 2.66 eV, as in HSE06. The band gap in HSE06 is 2.56 eV, and without phonons nothing is absorbed between the two.", "The transition across r²SCAN's least direct gap is forbidden or nearly so: its Kane energy 2|p|²/m is under 0.01 eV. The first transition at that point whose mean Kane energy is 1 eV or more lies 1.39 eV higher.", "The polarisations' onsets lie close together: their spread, from where one reaches 1 per μm to where all do, is 0.02 eV.", "Up to 10 eV, the mean ε₂, smoothed, has peaks of 1.9 at 3.2 eV, 5.1 at 4.3 eV, 4.5 at 7.1 eV and 4.3 at 9.1 eV.", "The mean index rises by 0.1344 from 656 to 486 nm, for an Abbe number of 10.2, which doesn't count, since the crystal absorbs at or near those wavelengths.", "Sunlight (AM1.5G) offers 5.5 mA/cm² above the band gap of 2.56 eV, of which a film 500 nm thick on a mirror, with no reflection at its front, absorbs 3.1 by direct transitions. With only the radiative loss of a perfect absorber with that gap, a film's efficiency would be 6.3%.", "The order of its spins splits polarisations that the given structure makes alike, so the spread of the onsets is unsure, and the birefringence may owe something to that order.", "The remaining notes are on the crystal's structure and ground state.", "The crystal lies 29 meV per atom above another structure of this formula, one from Alexandria in space group Fm-3m.", "Without a U, the gap in r²SCAN of a compound with moments on an open d shell can be several times too narrow.", "The ground state leaves out spin–orbit coupling, which is strong on Ru, and can change or remove the moments, and with them the order and any gap."]}, "run_times": {"this_property": ["HSE06 single point with band energies (60 atoms, 8 k-points, bands at 3 k-points, spin-polarised): 88 s on 32 vCPUs (AMD EPYC).", "r²SCAN single point with independent-particle optics, 2 runs (60 atoms, 72 k-points, spin-polarised): 4.3 min (1 k-point for the optics, 167 empty bands) and 2.0 h (272 empty bands) on 16 vCPUs (AMD EPYC).", "Together these used 34 vCPU-hours."]}}